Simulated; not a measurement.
{"formula": "AcFe2RhO6(O2)", "space_group": "P2/m", "property": "magnetocrystalline anisotropy and orbital moments", "method": {"name": "r²SCAN with spin–orbit coupling, in the projected form, by second variation, and then self-consistently", "program": "dft", "known_error": "Our tests hardly cover such a crystal, and so don't give its error. r²SCAN has no unique form for spins that can tilt. On 60 random magnets with small cells, in the DFT code but with older PAW data and coarser k-meshes, the spin–orbit part in its multicollinear form, which we trust less, differed from the projected form's by a median of 21%, and had the other sign for 6."}, "notes": ["In the calculated order, spins are opposed in all of the Fe–Fe pairs at 2.94 Å and in all of the Fe–Rh pairs at 3.62 Å. The real crystal's pattern can be another.", "With 4d and 5d ions we have set three insulators against measurements, whose sizes are uncertain by a factor of two or three. For SrRu₂O₆ and NaOsO₃ r²SCAN gave the measured easy axis, but a smaller size, by up to about five times, or fifteen with canting left out. For (NH₄)₂ReF₆, with rubidium standing in for its ammonium, it gave about twice the size that a powder's susceptibility suggests, and the other sign.", "The anisotropy is for 0 K, and includes the dipolar energy. We haven't tested the orbital moments against measurements.", "An element's sites are numbered as they come in the structure.", "The remaining notes are on the crystal's structure and ground state.", "The magnetic orders were compared without spin–orbit coupling, which is strong on Rh, and can change which is lowest.", "r²SCAN+U can choose the wrong magnetic order, or give one to a crystal that really has none."], "caution": "Some of these results are doubtful; see the notes after them.", "values": {"anisotropy_constant_MJ_per_m3": 0.18, "anisotropy_energy_meV_per_magnetic_atom": 0.058, "easy_axis": "[1 −0.01 −0.62]", "hard_axis": "[0.92 0 1]", "direction_is_clear_of_the_known_error": null, "orbital_moments_μB": {"spins along [1 −0.01 −0.62]": {"Fe": 0.027, "Rh": -0.014, "O3": -0.005, "O1": 0.003}, "spins along [0.01 1 0]": {"Fe": 0.024, "Rh": 0.05, "O3": -0.006, "O1": 0.0}}}, "structure": {"cell": {"a": 4.553, "b": 7.01, "c": 5.168, "beta": 104.2}, "sites": [["Fe", "2i", 0, 0.2903, 0], ["Rh", "1g", 0.5, 0, 0.5], ["Ac", "1h", 0.5, 0.5, 0.5], ["O", "2m", 0.1166, 0, 0.6095], ["O", "2n", 0.108, 0.5, 0.7938], ["O", "4o", 0.3444, 0.1996, 0.237]], "relaxed_in": "r²SCAN+U (U = 2.5 eV on Fe)", "starting_structure": "a calculated one from the Alexandria database"}, "ground_state": {"method": "r²SCAN+U", "program": "dft", "energy_above_hull_meV_per_atom": 185, "magnetic_order": "antiferromagnetic"}, "notes_on_the_results": {"notes": ["These values may be far off, even in sign, since it is an insulator whose Rh has 3 of one spin's d orbitals, and 1 of the other's, over 80% full. If its 4d or 5d ion has four d electrons, as its orbitals' occupations suggest, spin–orbit coupling may really cancel the moment.", "Spin–orbit coupling is added to the collinear state by second variation, and then self-consistently. In r²SCAN the spin moments within atomic spheres are Fe ±3.53, Rh ±0.48, O3 ±0.08, O1 ±0.21 μB. This calculation leaves out the U, so its moments and gap differ from the ground state's. The magnetic atoms are taken to be those of Fe and Rh.", "The easiest direction comes out as [1 −0.01 −0.62]. Spins along [0.01 1 0] cost 0.058 meV per magnetic atom more, and along [0.92 0 1], the hardest, 1.325. The barrier between the first two is K = 0.176 MJ/m³, to within about 0.010 from the k-points and their smearing. In our tests on insulators semilocal functionals have missed by as much as this K, so which direction is easiest is in some doubt.", "In meV per magnetic atom, the energy along [0.01 1 0] less that along [1 −0.01 −0.62] is made of +0.007 from spin–orbit coupling in second variation, +0.009 from making it self-consistent and +0.043 from the dipolar fields between the atoms (without a sample's shape). Half the change in each element's spin–orbit energy is Fe −0.038, Rh −0.195, Ac +0.208, O −0.026. That splits what two elements cause together equally between them, and would add up to the first part if second order were exact. Here the shares add up to −0.051, which is far from it, so they are at best a rough guide to which element causes the anisotropy.", "Orbital moments are means over a site's atoms, projected on orthogonalised (Löwdin) atomic orbitals, in second variation, and positive where parallel to the atom's spin.", "The dipolar part is summed over the spin density of the run without spin–orbit coupling. It leaves out each atom's field on itself, taking an atom to be all the points that lie nearest to it. With touching spheres as the atoms, it would be +0.047 meV per magnetic atom, in place of +0.043.", "In its projected form, r²SCAN sees the spin density only along the direction that is being tested, so a tilt of the spins away from that direction has no exchange field.", "The finest k-mesh has 1,024 points, with a smearing of 0.1 eV. The directions are compared by their free energies at that smearing. Summing the second variation by tetrahedra, which have no smearing but converge more slowly with the k-mesh, would make the whole energy along [0.01 1 0] less that along [1 −0.01 −0.62] +0.052 meV per magnetic atom, in place of +0.058. The PAW data and the cutoff, of 594 eV, are the defaults of the DFT code.", "The remaining notes are on the crystal's structure and ground state.", "The crystal's relaxation began in space group P-1 with 12 atoms in the primitive cell, and ended within 0.03 Å of the higher symmetry of space group P2/m.", "The crystal has moments on Rh, which has no U, and in our tests on such compounds so narrow a gap in r²SCAN+U was typically a seventh of HSE06's."]}, "run_times": {"this_property": ["r²SCAN single point (24 atoms, 128 k-points, spin-polarised): 44 s on 60 vCPUs (Intel Xeon).", "NumPy and SciPy, dipolar sum over the spin density: 7 s on 60 vCPUs (Intel Xeon).", "r²SCAN single point with force-theorem magnetic anisotropy, continued from the converged state, 2 runs (24 atoms, 128 k-points, spin-polarised): 1.9 min and 7.7 min (1,024-point k-mesh for the non-self-consistent bands) on 60 vCPUs (Intel Xeon).", "r²SCAN+SOC single point, 6 runs (24 atoms, 1,024 k-points, non-collinear): 7.5 to 18 min each on 60 vCPUs (Intel Xeon), summing to 66 min.", "Together these used 77 vCPU-hours."]}}